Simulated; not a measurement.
{"formula": "ZrSiO4", "space_group": "I4_1/a", "property": "point defect", "of": {"defect": "Al on Zr's site"}, "method": {"name": "HSE06 supercell at one k-point, with the atoms held where r²SCAN left them after a search in PBEsol, and corrected for its size", "program": "VASP 6.6.1, with our DFT code for the band gap and the permittivities, and pydefect 0.10.1 for the correction", "known_error": "Only two deep acceptors' levels were checked, which were 0.06 and 0.13 eV deeper than measured; it binds localised holes less deeply than our study in r²SCAN, by up to 2 eV in the widest gaps."}, "notes": ["Charges from +3 to −1 were calculated, in a supercell of 96 atoms whose images lie 9.5 Å apart. There, at one mean-value k-point, away from Γ, VASP relaxed 13 defect structures with PBEsol, and then, with r²SCAN, the best at each charge that the defect held. A relaxation stops, often at its first step in the second functional, once it is predicted to gain under 4 meV more in the first or 8 meV in the second, and that gain is counted. One that runs out of steps may have up to 50 meV left. The size correction (after Kumagai and Oba) uses a static permittivity of 13.6 to 15.6 by axis.", "This Al has no valence electron left to give once the defect's charge is −1, so at +1 the further holes are on the host's atoms, some of which may have formed a new bond. Only the nearest neighbours are listed, so longer bonds may be left out.", "The remaining notes are on the crystal's structure and ground state.", "The measured crystal that matches it was made under high pressure, and may be only metastable at normal pressure.", "A real form can lie above another if it is made at high pressure or temperature. DFT can also misrank two forms, as r²SCAN puts rutile above anatase, and hcp Co above bcc.", "The gap in r²SCAN is typically 20 to 30% too narrow, by our tests."], "caution": "Some of these results are doubtful; see the notes after them.", "values": {"host_band_gap_eV": 5.98, "stable_charges": [1, -1], "further_charges_may_be_stable": true, "transition_levels": [{"charges": "+1/-1", "above_valence_band_eV": 0.93, "below_conduction_band_eV": 5.05}]}, "structure": {"origin_choice": 2, "cell": {"a": 4.739, "c": 10.534}, "sites": [["Zr", "4a", 0, 0.25, 0.125], ["Si", "4b", 0, 0.25, 0.625], ["O", "16f", 0.1569, 0.0087, 0.2977]], "relaxed_in": "r²SCAN", "starting_structure": "a measured one from the Crystallography Open Database"}, "ground_state": {"method": "r²SCAN", "program": "our DFT code", "energy_above_hull_meV_per_atom": 69, "magnetic_order": "none"}, "notes_on_the_results": {"notes": ["VASP then ran HSE06 on four of the defect's structures and on the perfect cell, with the atoms held. Those are the states that were stable in r²SCAN or might become so, and the hybrid hasn't tested any other charge. The valence-band top is the perfect cell's highest level, moved by r²SCAN's step from its k-point to the true top, and the gap of 6.0 eV is HSE06's by our DFT code.", "As the Fermi level rises through the gap, the defect's charge goes from +1 to −1. (+1/−1) lies 0.93 eV above the valence-band top and 5.05 eV below the conduction-band bottom. It takes more than one electron at once, but there the charge 0 lies 0.04 eV higher, so near that a negative U isn't shown.", "Counting from the valence-band top, the study from r²SCAN's energies, in the same gap, has (+1/0) unsettled at 0.47 eV; (0/−1) at 1.27 eV. That study's energy at a charge of 0 isn't plain r²SCAN's, whose self-interaction tends to spread a carrier. The trapped hole's energy is taken from its orbital, as calculated in the same structure without that carrier.", "At a charge of −1, it has 8 O at 2.01 to 2.33 Å, where Zr had 8 O at 2.15 to 2.27 Å. At a charge of +1, it has 5 O at 1.84 to 1.99 Å, where Zr had 8 O at 2.15 to 2.27 Å (of which 3 O are now 2.48 to 2.85 Å away), and lies 0.6 Å off the site, and one O atom has moved 0.9 Å off its site.", "At a charge of +1, HSE06 leaves a force of 1.2 eV/Å, net of any in the perfect cell, on an atom, so that state might gain up to some tenths of an eV by relaxing. With self-interaction taken out, the study in r²SCAN traps a hole 1.27 eV from the valence-band top, at a charge of 0. Methods can differ by half an eV or more on such a carrier, even on one structure.", "HSE06 often makes so wide a gap too narrow, by a few tenths of an eV or, in the widest, by over 2 eV, so levels may lie further from one edge or both than is given, and one just inside the true gap may be missed.", "The remaining notes are on the crystal's structure and ground state.", "The crystal lies 69 meV per atom above another structure of this formula, a measured one (COD 9005518) in space group I4_1/amd."]}, "run_times": {"this_property": ["Our DFT code, r²SCAN single point (12 atoms, 75 k-points): 5 s on 4 vCPUs (AMD EPYC).", "Our DFT code, HSE06 single point with band energies (12 atoms, 4×4×4 k-mesh, bands at 2 k-points): 21 s on 16 vCPUs (AMD EPYC).", "Our DFT code, r²SCAN single point with band energies (12 atoms, 147 k-points, bands at 4 k-points): 6 s on 4 vCPUs (AMD EPYC).", "Our DFT code, r²SCAN DFPT Γ-point phonons, permittivity and Born charges with their ground state (12 atoms, 75 k-points, further k-points of its own for the field's response): 12 s on 16 vCPUs (AMD EPYC).", "pydefect, finite-size charge corrections, 24 runs: 2 to 5 s each on 4 vCPUs (AMD EPYC), summing to 70 s.", "Its runs, timed or not, include those on the perfect crystal, and the semilocal search for the defect's structures."]}}